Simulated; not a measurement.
{"formula": "SrPuO4", "space_group": "C2/m", "property": "orbital make-up of the electronic states", "method": {"name": "r²SCAN+U (U = 1 eV on Pu), with Löwdin's projections of the states", "program": "dft", "known_error": "We haven't tested it with a U on an f shell, and without a U another choice of orbitals often changes a share by 10 to 60% of itself, and typically moves a centre by 0.1 eV, or by 0.3 for an early metal's d and 0.7 for a metal's p."}, "notes": ["The DFT code projects the states on free atoms' orbitals, made orthogonal by Löwdin's method, and our own script averages over energy, so counts and shares are approximate.", "A shell's centre is the mean energy of the middle 80% of its filled states, over all its element's atoms, and its marks are the means around their 10% and 90% points. Its count includes its share of the bonds, so a formally empty shell has one too.", "What a shell has below the lowest energy that is counted, as in the 2s bands of N, O and F, is left out, so its count can be short.", "Energies are from the valence-band top, and states are counted down to −12 eV. A shell may have gaps between its marks, so its centre is a mean and needn't be a level. Weight in a distant band can pull a mark far out, and the centre too.", "The U lowers the filled states of the shell that it acts on and raises the empty ones, so these figures depend on its size.", "In reality the 5f states of Pu are much changed by spin–orbit coupling and by correlation, which are left out, so their figures are only a rough guide.", "The shares of the highest filled and the lowest empty state are means over any states that are degenerate with them. Those within 0.3 eV can differ, since a flatter band nearby can outweigh that state.", "The rest of the states lies in shells that aren't named, such as most elements' outer s, or in no orbital, as between the atoms. Most metals' empty p shells aren't projected on, so their neighbours' counts and shares take in part of that weight.", "The empty d shell of Sr is projected on for the shares, and not for the counts.", "The d shells of Sr and Pu are wide enough to take in part of the neighbours' states, so their weight in the filled states can be too high.", "The remaining notes are on the crystal's structure and ground state.", "r²SCAN+U can choose the wrong magnetic order, or give one to a crystal that really has none."], "caution": "The crystal's structure or ground state is in some doubt; see the notes after the results.", "structure": {"cell": {"a": 7.056, "b": 3.838, "c": 6.482, "beta": 111.06}, "sites": [["Sr", "2a", 0, 0, 0], ["Pu", "2d", 0, 0.5, 0.5], ["O", "4i", 0.1385, 0, 0.4266], ["O", "4i", 0.3854, 0, 0.1789]], "relaxed_in": "r²SCAN+U (U = 1 eV on Pu)", "starting_structure": "a calculated one from the Materials Project"}, "values": {"filled_shells": {"Pu 6d": {"electrons_per_atom": 1.5, "centre_eV": -4.05, "lower_mark_eV": -4.8, "upper_mark_eV": -2.1}, "Pu 5f": {"electrons_per_atom": 4.7, "centre_eV": -2.32, "lower_mark_eV": -3.8, "upper_mark_eV": -0.9}, "O 2p": {"electrons_per_atom": 4.7, "centre_eV": -2.92, "lower_mark_eV": -4.6, "upper_mark_eV": -1.1}}, "shares_within_0.3_eV_of_the_valence_band_top_percent": {"O 2p": 55, "Pu 5f": 39, "Sr 4d": 1, "Pu 6d": 1, "the rest": 3}, "shares_within_0.3_eV_of_the_conduction_band_bottom_percent": {"Pu 5f": 79, "O 2p": 17, "Sr 4d": 1, "the rest": 3}, "shares_of_the_highest_filled_state_percent": {"O 2p": 56, "Pu 5f": 40, "the rest": 4}, "shares_of_the_lowest_empty_state_percent": {"Pu 5f": 88, "O 2p": 8, "Sr 4d": 3, "the rest": 1}, "other_spins_edge_below_the_valence_band_top_eV": 0.73, "other_spins_edge_above_the_conduction_band_bottom_eV": 0.94, "top_and_bottom_have_opposite_spins": false}, "ground_state": {"method": "r²SCAN+U", "program": "dft", "energy_above_hull_meV_per_atom": 69, "magnetic_order": "ferromagnetic", "kind_of_order_is_decided_in_this_method": false}, "notes_on_the_results": {"notes": ["The remaining notes are on the crystal's structure and ground state.", "The crystal's relaxation began in space group R-3m with 6 atoms in the primitive cell, and didn't keep that symmetry.", "The crystal lies 69 meV per atom above another structure of this formula, one built by analogy with a form of BaNpO₄, in space group Pbcm.", "The ground state's moments on plutonium are the spins alone, without the orbital moments that spin–orbit coupling brings. The real moments on plutonium, and their order, may be quite different, or they may vanish.", "The magnetic order is undecided, since the lowest states are too close to rank with confidence.", "The gap depends on the order: in r²SCAN+U and on the same k-points, another state, with opposed spins and no net moment, has a gap that is 0.21 eV wider.", "The electrons with a U may settle in several states, and this is the lowest that a search found in this cell. An order of f orbitals can distort a crystal far more here than it really does."]}, "run_times": {"this_property": ["r²SCAN+U single point with density of states, 2 runs (6 atoms, 9×9×9 k-mesh, 17×17×17 k-mesh for the density of states, spin-polarised): 57 to 63 s each on 16 vCPUs (AMD EPYC).", "Of these, the runs added for the analysis of the shells (methods run: r²SCAN+U) used 17 vCPU-minutes.", "Of these, the runs added for the analysis of the band edges (methods run: r²SCAN+U) used 15 vCPU-minutes.", "A calculation may also rest on runs that weren't added for it."]}}